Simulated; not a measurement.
{"formula": "Mg3Pd4Ga", "space_group": "I4/mmm", "property": "surface energy and work function", "of": {"face": "(0 0 1)", "termination": "half a plane of Mg, with 2 Pd at 1.71 Å beneath it as cut"}, "method": {"name": "r²SCAN on a slab", "program": "dft", "known_error": "In our r²SCAN tests, work functions were 0.2 eV too low on average and up to 0.7 (37 faces of 16 crystals), and five elements' mean surface energies within 21% of measurement; compounds' are untested."}, "notes": ["The surface stress is rough: in our test on one face of a metal, it went from 0.8 to 1.9 N/m with the mesh and the thickness.", "The cut leaves half of one plane on each side, and a face that ends in a whole plane can have very different values.", "The cut breaks 42.9 Mg–Pd (2.75 Å) and 21.4 Mg–Mg (3.05 Å) bonds per nm², for the two new faces together.", "The slab is bare and stoichiometric. A learned potential (PET-OMat) chose its cut and starting positions, from which r²SCAN relaxed it. A reconstruction may have been missed, and no other thickness was tried."], "values": {"surface_energy_J_per_m2": 1.48, "work_function_eV": 2.99, "tensile_surface_stress_averaged_over_directions_N_per_m": 1.8, "outer_atoms_move_out_from_slab_middle_A": {"Mg": -0.23}}, "structure": {"cell": {"a": 4.32, "c": 13.125}, "sites": [["Mg", "2a", 0, 0, 0], ["Mg", "4e", 0, 0, 0.2501], ["Pd", "8g", 0, 0.5, 0.1198], ["Ga", "2b", 0, 0, 0.5]], "relaxed_in": "r²SCAN", "starting_structure": "a calculated one from the Alexandria database", "slab": {"atoms": 16, "thickness_A": 13.1, "surface_cell": {"a": 4.32, "b": 4.32, "gamma": 90.0}}}, "ground_state": {"method": "r²SCAN", "program": "dft", "energy_above_hull_meV_per_atom": 1, "magnetic_order": "none"}, "notes_on_the_results": {"notes": ["Another cut of this face gives 1.54 J/m², as the mean of its two sides.", "Another cut of this face gives 1.52 J/m²."]}, "run_times": {"this_property": ["The learned potential PET-OMat, first guess at the structure, which DFT may not use (8 atoms): 8 s on 4 vCPUs (AMD EPYC).", "The learned potential PET-OMat, screening and relaxations of candidate slabs, 3 runs (at most 112 atoms): from 34 s (1 face) to 3.6 min (14 faces) on 16 vCPUs (AMD EPYC), summing to 4.8 min.", "r²SCAN relaxation in a fixed cell, 7 runs (cell with vacuum): from 12 s (16 atoms, 81 k-points, 4 steps) to 3.1 min (48 atoms, 25 k-points, 4 steps) on 16 vCPUs, summing to 6.8 min.", "r²SCAN single point, 9 runs: from 20 s (32 atoms, 81 k-points, cell with vacuum) to 4.2 min (48 atoms, 56 k-points, cell with vacuum) on 16 vCPUs, summing to 8.5 min.", "r²SCAN single point, 4 runs: from 63 s (16 atoms, 169 k-points, cell with vacuum) to 3.0 min (8 atoms, 1,664 k-points) on 4 vCPUs (Intel Xeon), summing to 7.1 min.", "Together these used 5.8 vCPU-hours.", "These runs were for 7 cuts of its faces together."]}}